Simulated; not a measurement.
{"material": "amorphous SiO₂/largely crystalline HfO₂ with an oxide layer of 75% Li and 25% W", "family": "dipole layers between amorphous silica and largely crystalline hafnia", "design": {"dopant": "Li", "codopant": "W", "share": 25}, "added_cations_1e14_per_cm2": {"Li": 5.44, "W": 1.81}, "method": "Learned potentials made this structure. NEP89 quenched the two films, and PET-MAD relaxed them, and then, with every mass set to 25 u, melted the middle of the stack at 5000 K, held it at 3200 K for 4.5 ps, cooled it to 1400 K in 9 ps and then to 100 K, and relaxed it. r²SCAN at 500 eV (PAW, Γ point, dipole correction) then relaxed it for up to 12 steps, towards 0.12 eV/Å. Atoms tagged 0 stayed where the potentials put them, and those tagged 2 moved as one body. The undoped stacks' and crystalline oxides' values were calculated beforehand in the DFT code, with the same PAW files. A threshold shift is the vacuum step of a blank, which is the same stack with a layer of HfO₂, less this stack's.", "check_against_measurements": "This method missed its check: for six elements, differences between mean shifts were 0.32 V off, where 0.25 was allowed and predicting no change gives 0.44. That supports a large change's direction, and not its size. The other quantities are unchecked. No measured shift was compared for Li. No measured shift was compared for W.", "limits": "There is no silicon channel, gate metal or fixed charge, and the layer was put at the interface by hand. The potentials have no explicit long-range electrostatics. PET-MAD's energies favour large dipoles more than r²SCAN's do, so it probably exaggerates differences between layers. The slab's free faces can set its gap. The melt's height is fixed by an assumed volume for each oxide, which the added thickness mostly repeats.", "note": "This is one small glass. Its step scatters from glass to glass by 0.6 to 1.2 V, depending on the layer, so only the mean of many is a prediction. A state's shares are as the DFT code divides it among the atoms, and another division would give other shares.", "zero_of_the_shifts": "The blank only adds HfO₂ to HfO₂, which should shift nothing, yet its vacuum step lies 0.26 ± 0.05 V from that of the stack with no layer, for an unknown cause. So the zero of these shifts is unsure by about that much, and those from the blank were mostly more negative than the measured ones.", "threshold_shift_of_all_cells_V": {"mean": -0.741, "standard_error": 0.079, "cells": 127, "mean_from_the_stack_with_no_layer": -0.474}, "r2SCAN": {"vacuum_step_hafnia_less_silica_eV": -0.874, "slab_gap_eV": 3.132, "highest_filled_state_shares": {"O": 0.95, "Si": 0.0, "Hf": 0.05, "W": 0.0, "Li": 0.0}, "lowest_empty_state_shares": {"O": 0.38, "Si": 0.01, "Hf": 0.04, "W": 0.56, "Li": 0.02}, "threshold_shift_V": 0.42, "largest_force_left_eV_per_angstrom": 0.12, "dopants": {"Li": {"effective_coordination_number": 3.41, "oxygen_bond_angstrom": 1.973, "share_of_its_oxygens_on_Si": 0.4, "share_of_its_oxygens_on_Hf": 0.75}, "W": {"effective_coordination_number": 4.97, "oxygen_bond_angstrom": 1.858, "share_of_its_oxygens_on_Si": 0.27, "share_of_its_oxygens_on_Hf": 0.82}}, "Si_O_Si_bridges": 42, "oxygens_on_one_Si": 13, "O_O_bonds": 0}, "structure_from_the_learned_potentials": {"cell_angstrom": [10.5, 10.5, 29.0], "elements": "O O Si Si Si O O O Si O O Si O O Si O Si O Si Si O O O O O Si O Si O O O O Si O Si Si O O Si O O O O Si O O O O O O Si O O Si O O O O O O Si O Si O Si Si O O O Si Si O O O O O O O Hf O O Hf O Hf O Hf Hf O Hf O Hf Hf O O Hf O O O Hf O O O O O O Hf O O Hf O O Hf O O Hf O Hf O Hf O Hf Hf Hf O Hf O Hf O O O Hf O O O O O O O O O Hf O O Hf W Li O Li O O O O W O Li Li O O Li O Li", "tags": "11100011100110011011101000011110000000100010011110101111001111101011100022111121112122111221121122212221122111211111211112212211121212112211111211111111111111111", "positions_angstrom": [[4.536, 7.401, 12.536], [9.829, 0.852, 10.615], [0.715, 6.268, 11.492], [5.177, 0.056, 7.183], [10.236, 8.836, 7.569], [8.065, 0.122, 8.882], [7.131, 0.795, 18.738], [3.448, 10.423, 10.303], [6.949, 3.565, 12.177], [1.141, 4.42, 7.963], [4.697, 5.555, 6.002], [9.928, 3.832, 12.939], [0.486, 6.263, 14.63], [2.021, 5.082, 5.598], [1.091, 3.98, 6.396], [1.88, 7.103, 12.267], [2.284, 8.289, 18.539], [6.965, 6.523, 7.146], [9.13, 10.085, 9.965], [4.797, 4.228, 9.781], [1.114, 6.186, 9.905], [5.476, 10.496, 8.746], [8.121, 6.868, 9.532], [4.266, 1.364, 6.784], [8.49, 2.088, 7.153], [3.159, 6.142, 6.128], [2.283, 10.496, 5.813], [4.963, 9.873, 10.168], [0.492, 4.844, 12.245], [1.785, 1.841, 10.803], [5.114, 5.632, 10.67], [9.384, 10.019, 6.773], [2.674, 8.983, 6.326], [4.204, 9.258, 6.904], [2.622, 1.268, 6.796], [8.585, 3.684, 6.81], [8.774, 4.814, 7.99], [2.877, 6.382, 7.716], [2.949, 1.405, 9.771], [6.706, 0.15, 6.577], [2.934, 7.616, 5.444], [1.292, 8.655, 7.158], [10.252, 8.742, 14.28], [8.154, 0.487, 7.304], [1.854, 2.555, 6.218], [8.38, 9.113, 11.01], [3.184, 4.633, 9.593], [2.478, 5.632, 16.732], [9.9, 3.75, 14.605], [9.471, 7.399, 7.376], [0.67, 10.101, 14.106], [7.084, 4.106, 6.219], [7.003, 7.082, 11.83], [0.532, 1.244, 11.618], [4.226, 2.454, 9.676], [5.203, 8.28, 10.183], [10.009, 3.853, 5.963], [5.543, 4.683, 8.366], [3.362, 5.124, 13.147], [9.762, 7.004, 11.624], [8.365, 7.49, 10.995], [3.2, 7.271, 14.696], [3.19, 6.708, 13.158], [2.164, 1.002, 8.356], [5.435, 7.061, 11.235], [2.068, 5.464, 8.779], [10.406, 2.369, 12.546], [2.368, 3.442, 15.107], [5.824, 0.148, 11.29], [8.352, 6.4, 8.009], [6.032, 5.204, 6.893], [10.206, 9.215, 9.15], [9.253, 3.324, 21.911], [1.747, 10.184, 21.292], [9.444, 1.809, 19.906], [9.386, 8.909, 19.366], [5.282, 7.805, 15.967], [8.076, 6.998, 14.683], [3.19, 8.585, 21.741], [5.848, 3.02, 18.274], [7.306, 6.95, 20.969], [5.922, 1.27, 16.876], [9.831, 8.668, 23.556], [5.474, 3.617, 20.334], [1.778, 1.59, 23.217], [2.958, 1.548, 21.554], [5.564, 0.929, 13.124], [4.946, 5.644, 20.671], [5.815, 7.263, 19.51], [4.007, 3.366, 21.707], [8.564, 1.405, 21.706], [7.917, 9.425, 17.994], [10.319, 0.76, 14.835], [6.688, 4.74, 22.451], [5.744, 0.087, 20.604], [8.026, 2.625, 16.768], [9.644, 7.018, 21.67], [7.09, 7.731, 23.482], [5.815, 6.604, 22.53], [0.87, 10.448, 12.534], [9.758, 10.159, 21.416], [1.382, 3.54, 21.417], [1.858, 8.636, 23.371], [6.774, 2.076, 20.908], [4.96, 6.102, 18.015], [0.504, 6.911, 23.131], [1.601, 6.8, 21.432], [1.661, 1.732, 19.665], [7.9, 2.679, 18.844], [2.643, 4.673, 19.612], [1.77, 5.015, 23.44], [3.798, 9.33, 15.568], [7.186, 2.078, 12.838], [7.56, 7.318, 18.341], [4.108, 3.615, 14.155], [1.046, 7.292, 18.631], [8.597, 5.228, 21.672], [1.761, 9.822, 18.502], [1.033, 3.714, 19.409], [9.926, 5.072, 19.683], [9.647, 6.845, 18.652], [2.901, 5.161, 21.732], [0.39, 3.373, 23.111], [4.91, 4.98, 15.653], [8.26, 8.528, 22.077], [9.773, 1.408, 23.399], [0.234, 0.095, 19.544], [9.858, 5.945, 16.806], [5.201, 9.862, 14.256], [7.257, 10.321, 22.075], [0.981, 4.648, 15.784], [9.794, 5.198, 23.452], [7.112, 10.24, 16.319], [5.274, 8.376, 21.294], [6.062, 9.228, 19.068], [3.38, 8.133, 19.729], [3.819, 6.751, 22.792], [4.185, 0.009, 21.979], [6.107, 4.347, 13.329], [9.729, 0.523, 17.724], [9.847, 1.886, 16.325], [4.42, 1.472, 19.931], [4.068, 2.092, 12.885], [0.565, 10.258, 23.005], [9.672, 7.321, 15.343], [6.053, 1.697, 9.948], [3.124, 8.1, 17.162], [3.082, 0.817, 18.492], [8.467, 4.223, 12.279], [0.454, 3.278, 17.325], [6.21, 3.456, 10.714], [2.097, 9.91, 14.807], [4.106, 6.417, 16.421], [7.399, 4.348, 19.855], [7.181, 3.124, 14.679], [6.634, 8.797, 15.098], [5.583, 2.185, 15.135], [9.391, 8.394, 16.806], [6.862, 6.073, 13.522], [4.219, 0.299, 16.928], [5.936, 4.599, 17.269]]}, "structure_after_r2SCAN": {"cell_angstrom": [10.5, 10.5, 29.0], "elements": "O O Si Si Si O O O Si O O Si O O Si O Si O Si Si O O O O O Si O Si O O O O Si O Si Si O O Si O O O O Si O O O O O O Si O O Si O O O O O O Si O Si O Si Si O O O Si Si O O O O O O O Hf O O Hf O Hf O Hf Hf O Hf O Hf Hf O O Hf O O O Hf O O O O O O Hf O O Hf O O Hf O O Hf O Hf O Hf O Hf Hf Hf O Hf O Hf O O O Hf O O O O O O O O O Hf O O Hf W Li O Li O O O O W O Li Li O O Li O Li", "tags": "11100011100110011011101000011110000000100010011110101111001111101011100022111121112122111221121122212221122111211111211112212211121212112211111211111111111111111", "positions_angstrom": [[4.5, 7.514, 12.511], [9.826, 0.9, 10.558], [0.68, 6.371, 11.445], [5.177, 0.056, 7.183], [10.236, 8.836, 7.569], [8.065, 0.122, 8.882], [6.916, 1.057, 18.665], [3.425, 10.482, 10.328], [6.878, 3.714, 12.187], [1.141, 4.42, 7.963], [4.697, 5.555, 6.002], [9.842, 3.974, 12.871], [0.297, 6.46, 14.561], [2.021, 5.082, 5.598], [1.091, 3.98, 6.396], [1.815, 7.283, 12.175], [2.041, 8.555, 18.454], [6.965, 6.523, 7.146], [9.14, 10.107, 9.954], [4.78, 4.274, 9.782], [1.097, 6.214, 9.87], [5.476, 10.496, 8.746], [8.082, 6.895, 9.516], [4.266, 1.364, 6.784], [8.49, 2.088, 7.153], [3.159, 6.142, 6.128], [2.283, 10.496, 5.813], [4.946, 9.953, 10.186], [0.455, 4.972, 12.241], [1.757, 1.935, 10.762], [5.066, 5.719, 10.633], [9.384, 10.019, 6.773], [2.674, 8.983, 6.326], [4.204, 9.258, 6.904], [2.622, 1.268, 6.796], [8.585, 3.684, 6.81], [8.774, 4.814, 7.99], [2.877, 6.382, 7.716], [2.932, 1.455, 9.763], [6.706, 0.15, 6.577], [2.934, 7.616, 5.444], [1.292, 8.655, 7.158], [10.093, 8.958, 14.247], [8.154, 0.487, 7.304], [1.854, 2.555, 6.218], [8.355, 9.167, 10.999], [3.162, 4.645, 9.617], [2.281, 5.895, 16.631], [9.778, 3.892, 14.532], [9.471, 7.399, 7.376], [0.484, 10.334, 14.109], [7.084, 4.106, 6.219], [6.958, 7.15, 11.801], [0.485, 1.376, 11.57], [4.213, 2.481, 9.636], [5.185, 8.364, 10.179], [10.009, 3.853, 5.963], [5.543, 4.683, 8.366], [3.23, 5.325, 13.124], [9.72, 7.077, 11.576], [8.318, 7.545, 10.967], [3.048, 7.531, 14.614], [3.098, 6.911, 13.104], [2.164, 1.002, 8.356], [5.392, 7.136, 11.214], [2.068, 5.464, 8.779], [10.306, 2.525, 12.422], [2.224, 3.629, 15.075], [5.789, 0.28, 11.29], [8.352, 6.4, 8.009], [6.032, 5.204, 6.893], [10.206, 9.215, 9.15], [8.993, 3.583, 21.839], [1.487, 10.444, 21.22], [9.205, 2.083, 19.844], [9.15, 9.175, 19.284], [5.089, 8.084, 15.949], [7.898, 7.21, 14.603], [2.93, 8.844, 21.668], [5.622, 3.273, 18.216], [7.046, 7.215, 20.91], [5.716, 1.527, 16.846], [9.571, 8.927, 23.483], [5.22, 3.878, 20.27], [1.518, 1.849, 23.145], [2.698, 1.807, 21.482], [5.437, 1.143, 13.083], [4.691, 5.91, 20.604], [5.575, 7.522, 19.444], [3.747, 3.626, 21.634], [8.304, 1.664, 21.634], [7.673, 9.672, 17.922], [10.067, 0.983, 14.759], [6.428, 5.0, 22.379], [5.485, 0.343, 20.538], [7.807, 2.893, 16.696], [9.384, 7.277, 21.598], [6.83, 7.99, 23.41], [5.555, 6.864, 22.458], [0.815, 10.633, 12.552], [9.498, 10.419, 21.343], [1.122, 3.799, 21.345], [1.598, 8.895, 23.298], [6.527, 2.339, 20.824], [4.726, 6.346, 17.95], [0.244, 7.17, 23.058], [1.341, 7.059, 21.36], [1.418, 1.985, 19.6], [7.675, 2.966, 18.779], [2.391, 4.914, 19.524], [1.51, 5.274, 23.368], [3.603, 9.622, 15.555], [7.104, 2.249, 12.898], [7.319, 7.565, 18.28], [3.951, 3.802, 14.108], [0.804, 7.554, 18.533], [8.337, 5.487, 21.6], [1.514, 10.086, 18.419], [0.782, 3.959, 19.338], [9.671, 5.323, 19.592], [9.41, 7.104, 18.554], [2.641, 5.42, 21.659], [0.13, 3.632, 23.039], [4.725, 5.249, 15.574], [8.0, 8.787, 22.005], [9.513, 1.667, 23.327], [-0.015, 0.355, 19.468], [9.664, 6.164, 16.726], [4.977, 10.102, 14.202], [6.997, 10.58, 22.003], [0.828, 4.855, 15.713], [9.534, 5.458, 23.38], [6.888, 10.498, 16.25], [5.014, 8.635, 21.221], [5.827, 9.487, 19.007], [3.116, 8.402, 19.662], [3.559, 7.01, 22.72], [3.925, 0.268, 21.906], [6.021, 4.523, 13.307], [9.509, 0.802, 17.65], [9.626, 2.145, 16.235], [4.171, 1.734, 19.865], [3.964, 2.317, 12.794], [0.305, 10.517, 22.933], [9.486, 7.525, 15.276], [6.06, 1.771, 9.913], [2.91, 8.352, 17.095], [2.832, 1.093, 18.427], [8.39, 4.377, 12.21], [0.253, 3.516, 17.248], [6.138, 3.534, 10.731], [1.87, 10.201, 14.896], [3.916, 6.682, 16.341], [7.142, 4.62, 19.785], [7.005, 3.35, 14.708], [6.424, 9.039, 15.008], [5.383, 2.427, 15.093], [9.155, 8.603, 16.74], [6.719, 6.246, 13.512], [4.011, 0.575, 16.9], [5.675, 4.841, 17.213]]}, "run_times": ["melt and quench of 2 cells with the learned potential PET-MAD, 64 runs (161 atoms): 2,930 to 5,419 s each on 4 vCPUs (AMD EPYC, Intel Xeon).", "r²SCAN relaxation, 127 runs (161 atoms): 95 to 744 s each on 16 vCPUs (AMD EPYC, Intel Xeon).", "HSE06 single point, 4 runs (161 atoms): 447 to 603 s each on 16 vCPUs (AMD EPYC, Intel Xeon)."]}